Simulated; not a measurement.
{"formula": "ScZr3Ir4", "space_group": "Pmmm", "property": "optical response and colour of a metal", "method": {"name": "r²SCAN", "program": "dft", "known_error": "In our tests on 21 metals, its reflectance near 633 nm missed the measured one by 4 percentage points in the median, but by 19 to 28 in copper, TiN and AuAl₂, and in an earlier test by 38 in VN."}, "notes": ["The spectrum is that of independent particles, without local fields or spin–orbit coupling. The free electrons' damping isn't calculated, but taken as 0.1 eV. The transitions between bands are smeared by 0.1 eV, and their lifetimes, which would smooth peaks and dips, are left out.", "A reflectance is a flat surface's at normal incidence, and the colour is that of its mirror reflection in daylight. They and ε are means over polarisations. The film is free-standing and has that mean ε, and the sunlight is AM1.5G. The sphere is far smaller than the wavelength, and a value for a range is a mean over photon energy.", "The lowest plasmon is taken as the first energy at which ε₁ rises through zero with an ε₂ under 2, or under 5 if that zero is sharp. The strongest peak of energy loss can lie far higher. Over 8 eV ε₁ often grazes zero, so the plasmon can be many eV wide, and another zero could have counted. Its energy hasn't been tested against measurement."], "values": {"unscreened_plasma_energy_of_free_electrons_eV": 5.61, "least_unscreened_plasma_energy_over_polarisations_eV": 4.49, "polarisation_of_plasmon_and_onset": "along a", "lowest_plasmon_eV": 14.01, "interband_onset_eV": null, "reflectance_percent": {"450 nm": 46, "550 nm": 51, "633 nm": 53, "650 nm": 54}, "permittivity_at_633_nm": {"ε1": 0.87, "ε2": 22}, "interband_ε2": {"0.5 eV": 38, "0.75 eV": 30, "1 eV": 23, "1.25 eV": 20, "1.5 eV": 20, "2 eV": 21, "3 eV": 15, "5 eV": 14}, "colour_CIELAB": {"L*": 77, "a*": 1, "b*": 4, "C*": 4}, "sunlight_absorbed_by_an_opaque_piece_percent": 41, "daylight_through_a_10_nm_film_percent": 23, "width_of_hyperbolic_range_eV": 0.0, "absorption_of_a_small_sphere_in_water_um2_per_um3": {"400 to 700 nm": 13, "700 to 1350 nm": 6.1}, "mean_interband_ε2_from_800_to_2500_nm": 25}, "structure": {"cell": {"a": 3.572, "b": 4.424, "c": 8.848}, "sites": [["Sc", "1a", 0, 0, 0], ["Zr", "1c", 0, 0, 0.5], ["Zr", "2r", 0, 0.5, 0.2463], ["Ir", "1f", 0.5, 0.5, 0], ["Ir", "1h", 0.5, 0.5, 0.5], ["Ir", "2s", 0.5, 0, 0.2503]], "relaxed_in": "r²SCAN", "starting_structure": "a calculated one from the Alexandria database"}, "ground_state": {"method": "r²SCAN", "program": "dft", "energy_above_hull_meV_per_atom": 87, "magnetic_order": "none"}, "notes_on_the_results": {"notes": ["The free electrons' plasma energy is 5.61 eV (7.1 along a, 4.9 along b and 4.5 along c). The plasmon is given for light polarised along a, where the crystal conducts best. That polarisation's ε₁ first rises through zero at 1.71 eV, but with an ε₂ of 11 that is too damped to count as a plasmon. The lowest zero that is sharp, or has little loss, is the plasmon at 14.01 eV.", "Up to 8 eV, the mean ε₂ of the transitions between bands has a local peak of 17 at 4.3 eV. For light polarised along a, the ε₂ of the transitions between bands is already over 1 at 0.3 eV, the lowest energy that is looked at, so no onset is given. A clear window, in which it stays under 1 just above the plasmon, is looked for only where the plasmon lies under 5 eV.", "At 633 nm, by axis, ε is 1.3 + 13i along a, 0.35 + 27i along b and 0.96 + 26i along c. Depending on the polarisation, it reflects 45% along a, 58% along b and 57% along c, a contrast of 13 points.", "The absorption of a small sphere of it in water has no strong, clear peak between 0.5 and 5 eV, but rises to 41 μm² per μm³ by 5 eV. The sphere's plasmon needs ε₁ near −3.5 and a small ε₂.", "From 1.18 eV to 1.71 eV, ε₁ is negative for one polarisation and positive for another, and that is the widest of several such stretches. But to count as hyperbolic it has to be larger in size than ε₂ in both, and no such range is 0.05 eV wide. Within that stretch it comes nearest at 1.62 eV, where ε is −2.4 + 9.6i along a, 6.4 + 27i along b and 6.7 + 27i along c."]}, "run_times": {"this_property": ["r²SCAN single point with independent-particle optics (8 atoms, 448 k-points, 224-point k-mesh for the optics, 144 bands, k·p interpolation between the k-points): 2.2 min on 4 vCPUs (Intel Xeon)."]}}